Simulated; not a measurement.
{"material": "amorphous Sb₃₃In₁₄Te₅₃", "family": "selector and phase-change alloys", "design": {"base": "Te", "second": "In", "second_percent": 14, "third": "Sb", "third_percent": 33, "fourth": null, "fourth_percent": 0}, "nominal_atomic_percent": {"In": 14.0, "Sb": 33.0, "Te": 53.0}, "method": "One cell of this glass, which learned potentials quenched from the melt and DFT then relaxed. One cell's values scatter about the glass's. The melts were cooled under a load, which was chosen to bring six trial glasses near their measured densities. So fast a quench leaves more disorder than a real glass has, and the composition may really crystallise or unmix. VASP then calculated the cells in r²SCAN+rVV10 at one k-point, without spin. A cell counts as relaxed if no force is over 0.15 eV/Å. A learned potential proposes how the ions follow a strain or a field, and directions in which it slides are pinned. That can leave one cell's modulus a fifth too high. The moduli are Voigt's averages, an upper bound. Neighbours are counted within 0.4 Å of the sum of their covalent radii but not across four-membered rings, and their means are over the atoms. The mean bond length averages each kind of bond's median. The formation energy is from the elements' crystals and molecules, whose runs had their own cutoff and k-meshes, with no correction. The electrons' responses are plain r²SCAN's. The spectrum is of independent electrons on a finer mesh, with the empty bands raised by HSE06's shift. Tauc's line is fitted where α is 100,000 to 400,000 per cm. The index is at 1550 nm, from that spectrum alone. The index leaves out the defects' absorption, below the Tauc gap or under 0.25 eV in r²SCAN. A nearly gapless cell's index can be a fifth from the others'.", "check_against_measurements": {"summary": "Against measurements on chalcogenide films and glasses, this method's mean error, and its root-mean-square error in a change, were: density 3% low and 4% (32 cases, and 1 with no value); Young's modulus 14% low and 20% (32 cases); index 7% high and 11% (18 cases); dielectric constant κ 4% high and 24% (8 cases, and 2 with no value); Tauc gap 22% low and 29% (27 cases). Over amorphous materials of all sorts, they were 1% high and 2% for 50 bond lengths, and 1% high and 13% for 53 coordination numbers. Between like materials the Tauc gap did no better than predicting no change. There were too few cases to judge dielectric constant κ. No formation energy or thermal conductivity was compared.", "properties": {"density": {"bar": "met", "least_change_taken_as_resolved": "10%"}, "Young's modulus": {"bar": "missed, with an error in a change of 20%, against a bar of 13% and 44% for predicting no change", "least_change_taken_as_resolved": "22%"}, "refractive index": {"bar": "missed, with an error in a change of 11%, against a bar of 3.5% and 22% for predicting no change", "least_change_taken_as_resolved": "13%"}, "mean bond length": {"bar": "missed, with an error in a change of 2.7% among films, against a bar of 2% and 22% for predicting no change", "least_change_taken_as_resolved": "4%"}, "mean coordination number": {"bar": "missed, with an error in a change of 13% (15% among films), against a bar of 10% and 69% for predicting no change", "least_change_taken_as_resolved": "17%"}}, "failed": {"Tauc gap, between like materials": "an error in a change of 29%, against a bar of 9% and 24% for predicting no change"}}, "atoms_in_the_cell": {"In": 14, "Sb": 32, "Te": 52}, "density_g_per_cm3": 5.974, "youngs_modulus_gpa": 26.469, "mean_coordination": 2.959, "mean_bond_length_angstrom": 2.903, "formation_energy_ev_per_atom": -0.099, "bulk_modulus_gpa": 21.685, "shear_modulus_gpa": 10.207, "failures": [], "structure_from_the_learned_potential": {"cubic_cell_side_angstrom": 14.794, "positions_angstrom": {"In": [[8.986, 3.421, 5.326], [13.946, 11.451, 2.07], [11.259, 7.932, 4.216], [2.222, 3.281, 0.177], [10.444, 13.762, 9.453], [4.321, 1.947, 10.805], [8.116, 11.941, 6.828], [10.888, 4.339, 2.267], [8.8, 2.098, 12.18], [7.565, 10.53, 10.703], [4.172, 13.77, 14.328], [4.692, 6.67, 0.036], [0.219, 10.036, 9.376], [1.715, 13.921, 10.459]], "Sb": [[12.159, 5.427, 12.452], [4.187, 13.318, 4.862], [1.089, 0.14, 1.456], [8.548, 1.477, 1.427], [0.566, 5.861, 2.361], [4.427, 11.974, 8.607], [12.247, 3.151, 7.925], [3.619, 10.177, 1.667], [6.451, 14.537, 3.406], [6.803, 4.956, 9.815], [11.82, 7.039, 6.836], [6.61, 3.53, 2.137], [7.664, 9.036, 14.621], [5.0, 14.545, 7.363], [1.259, 6.075, 6.139], [0.236, 7.032, 14.506], [7.678, 10.802, 3.353], [9.807, 9.642, 7.243], [1.601, 14.726, 4.239], [9.09, 6.521, 14.728], [13.242, 6.586, 9.97], [14.712, 2.312, 4.6], [8.277, 12.935, 13.326], [13.13, 11.854, 12.423], [1.937, 9.958, 5.278], [14.187, 2.419, 11.743], [9.966, 10.358, 1.583], [11.995, 14.25, 5.99], [9.59, 13.164, 1.144], [2.695, 5.83, 8.863], [8.83, 13.258, 4.448], [5.711, 7.751, 6.909]], "Te": [[12.168, 12.169, 7.932], [8.371, 5.426, 3.232], [8.478, 8.506, 4.961], [0.086, 3.778, 9.355], [1.065, 11.399, 11.849], [0.898, 9.104, 2.797], [9.641, 10.498, 12.572], [9.642, 5.146, 7.461], [2.337, 3.507, 5.317], [12.955, 10.054, 14.585], [11.673, 10.717, 3.883], [12.414, 13.988, 1.515], [6.836, 1.062, 13.989], [10.007, 0.982, 7.493], [6.877, 4.823, 14.13], [8.053, 8.33, 9.023], [14.488, 3.174, 1.489], [13.707, 14.722, 10.46], [9.82, 6.875, 12.049], [6.436, 2.209, 4.989], [14.502, 8.896, 6.69], [10.505, 2.896, 14.665], [4.619, 13.758, 11.534], [14.686, 12.584, 4.704], [11.167, 3.269, 10.871], [5.511, 10.861, 6.164], [3.392, 5.102, 2.032], [1.024, 7.512, 10.646], [3.968, 8.352, 9.0], [4.402, 4.779, 11.35], [11.003, 2.068, 3.915], [13.588, 14.394, 13.785], [13.269, 4.833, 5.706], [1.783, 12.33, 0.499], [6.074, 7.936, 12.464], [5.968, 8.179, 2.076], [12.246, 6.741, 1.886], [5.991, 12.176, 1.025], [1.373, 4.997, 12.944], [7.138, 2.12, 9.79], [5.108, 10.559, 12.063], [5.43, 4.87, 7.344], [3.554, 7.498, 4.923], [3.802, 1.174, 1.364], [2.631, 8.631, 14.156], [2.84, 1.232, 8.47], [7.672, 13.027, 9.379], [1.673, 12.217, 7.974], [14.097, 0.978, 7.169], [10.386, 14.468, 12.167], [1.979, 1.338, 12.549], [12.346, 9.36, 10.225]]}}, "structure_relaxed_by_dft": {"cubic_cell_side_angstrom": 14.999, "positions_angstrom": {"In": [[9.074, 3.486, 5.297], [14.17, 11.542, 2.092], [11.456, 7.988, 4.366], [2.332, 3.244, 0.373], [10.495, 14.003, 9.565], [4.374, 1.895, 10.815], [8.293, 12.059, 6.861], [10.97, 4.42, 2.248], [8.783, 2.23, 12.257], [7.709, 10.669, 10.773], [4.204, 14.217, 14.435], [4.676, 6.722, 0.076], [0.277, 10.134, 9.535], [1.708, 14.057, 10.643]], "Sb": [[12.336, 5.412, 12.637], [4.413, 13.509, 4.958], [1.206, 14.987, 1.672], [8.666, 1.468, 1.36], [0.58, 5.946, 2.407], [4.427, 12.255, 8.738], [12.608, 3.078, 8.188], [3.719, 10.493, 1.817], [6.646, 14.828, 3.562], [6.876, 4.94, 9.735], [11.905, 6.999, 7.014], [6.71, 3.545, 1.971], [7.63, 9.17, 14.731], [5.028, 14.822, 7.496], [1.294, 6.15, 6.11], [0.373, 7.174, 14.722], [7.708, 11.008, 3.303], [9.848, 9.633, 7.264], [1.549, 14.808, 4.47], [9.216, 6.761, 0.01], [13.449, 6.663, 10.154], [14.899, 2.279, 4.562], [8.494, 13.143, 13.444], [13.294, 11.798, 12.605], [1.865, 10.041, 5.409], [14.628, 2.491, 12.21], [10.065, 10.46, 1.604], [12.196, 14.382, 6.165], [9.84, 13.313, 1.169], [2.689, 5.971, 8.859], [8.995, 13.437, 4.443], [5.707, 7.963, 6.935]], "Te": [[12.34, 12.373, 8.207], [8.384, 5.455, 3.206], [8.627, 8.537, 4.929], [0.055, 3.866, 9.741], [1.085, 11.498, 12.04], [0.831, 9.207, 2.935], [9.832, 10.751, 12.618], [9.734, 5.144, 7.47], [2.332, 3.536, 5.235], [13.126, 10.086, 14.8], [11.778, 10.8, 3.851], [12.63, 14.039, 1.498], [6.838, 1.16, 14.138], [10.211, 0.997, 7.576], [7.022, 4.958, 14.348], [8.14, 8.408, 9.164], [14.693, 3.307, 1.534], [14.005, 0.065, 10.836], [10.17, 7.163, 12.414], [6.509, 2.266, 5.076], [14.726, 8.937, 6.898], [10.565, 2.988, 14.835], [4.568, 13.89, 11.306], [14.765, 12.674, 4.823], [11.152, 3.466, 10.96], [5.663, 11.138, 6.035], [3.463, 5.223, 2.176], [1.053, 7.573, 10.774], [3.85, 8.545, 8.984], [4.615, 4.685, 11.424], [11.095, 2.127, 3.896], [13.746, 14.457, 13.874], [13.552, 4.858, 5.996], [1.738, 12.442, 0.567], [6.076, 8.011, 12.585], [6.054, 8.354, 2.018], [12.431, 6.809, 1.983], [5.904, 12.406, 1.181], [1.658, 5.113, 13.315], [7.226, 2.108, 9.747], [5.208, 10.648, 12.093], [5.435, 5.092, 7.259], [3.622, 7.734, 4.899], [3.753, 1.183, 1.812], [2.729, 8.842, 14.501], [2.847, 1.353, 8.457], [7.742, 13.187, 9.443], [1.644, 12.453, 8.15], [14.339, 0.924, 7.26], [10.459, 14.825, 12.281], [2.188, 1.318, 12.896], [12.567, 9.461, 10.382]]}}, "run_times": ["melt and quench on a learned NEP in LAMMPS, and an anneal on PET-MAD-S 1.6, 6 runs (98 to 102 atoms): 880 to 1,275 s each on 4 vCPUs (AMD EPYC).", "r²SCAN+rVV10 relaxation in VASP, 6 runs (98 to 102 atoms): 653 to 1,547 s each on 16 vCPUs (AMD EPYC, Intel Xeon).", "r²SCAN response to a field in VASP, with no result, 3 runs: 107 to 13,327 s each on 16 vCPUs (AMD EPYC).", "r²SCAN+rVV10 elastic constants in VASP, 6 runs (98 to 102 atoms): 657 to 1,647 s each on 16 vCPUs (AMD EPYC, Intel Xeon).", "HSE06 levels in VASP, 4 runs (98 to 102 atoms): 213 to 387 s each on 16 vCPUs (AMD EPYC).", "r²SCAN optical spectrum in VASP, 4 runs (98 to 102 atoms): 444 to 790 s each on 16 vCPUs (Intel Xeon).", "r²SCAN response to a field in VASP (102 atoms): 2,151 s on 16 vCPUs (Intel Xeon).", "r²SCAN+rVV10 force constants in VASP (102 atoms): 891 s on 16 vCPUs (Intel Xeon)."]}